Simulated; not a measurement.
{"property": "capture of carriers at a defect's level", "host": "4H-SiC", "formula": "SiC", "space_group": "P6_3mc", "defect": "Al on a site of Si next to Al on a site of Si", "symbol": "Al_Si–Al_Si", "level": "(-1/-2)", "lies_on": "the hexagonal site of Si and the hexagonal site of Si", "series": ["Capture at the levels of Al_Si–Al_Si in 4H-SiC", "Capture at the (-1/-2) level of Al_Si in 4H-SiC, alone and with a neighbouring defect"], "method": "Every value is calculated by DFT, and not measured, in our plane-wave PAW DFT code. Each is under its method's name: the screened hybrid HSE06; DD-r²SCAN, which is r²SCAN with a share of 1/ε∞ = 0.151 of unscreened exact exchange; the middle-range hybrid HISS; or plain r²SCAN, whose gap is too narrow. The cell has 160 sites, on r²SCAN's lattice, with a shifted 2×2×2 k-mesh and smooth cutoffs centred on 390 eV (HSE06, DD-r²SCAN, HISS and r²SCAN). Each charge's start came from a search of many sites, shapes and spins in r²SCAN and HSE06, on an earlier build. HSE06 relaxed those starts. To find two states that a downhill path joins, one charge's structure is then given the other charge and relaxed. Each method relaxed both states at those spins, and followed each along the line through the minima, with closed shells kept unpolarised. Lower electronic states were searched for at both minima's structures, and not at the other points. The points take a looser SCF tolerance than the default, which moved a test's energy by under 0.2 meV. Where the carrier leaves its orbital on the defect, the difference of the two curves is extended as a straight line. Levels have Kumagai and Oba's correction (Phys. Rev. B 89, 195205), and count from that method's own band edges. The ions beyond the cell are added, as a second vibration that a point charge displaces, to the relaxation energies, Huang–Rhys factors, light, barriers and cross-sections. Cross-sections follow Alkauskas, Yan and Van de Walle (Phys. Rev. B 90, 075202), on each method's anharmonic curves. All take HSE06's electron–phonon coupling with the bands within 26 meV of the edge, uncorrected for the cell's charge, and a point charge's Sommerfeld factor at HSE06's harmonic mean mass. That analysis is by our own code. There is no spin–orbit coupling, dispersion term, vibrational entropy or narrowing of the gap by vibrations.", "lab_check": {"result": "This kind missed most of the marks that were set before it was compared with measurements. Only its levels passed. The figures are HSE06's, mostly for Si, Ge and GaN, and no gate oxide or silicon nitride was checked.", "levels": "Passed in HSE06 and DD-r²SCAN, and missed in the other two. 55 of 57 were found, and missed by 0.13 eV on average (10% of the gap), and by up to 0.67. DD-r²SCAN's missed by 0.13, HISS's by 0.18 and r²SCAN's by 0.28. Differences within a host missed by 0.14 eV, which is 90% of their mean size, though those over 0.2 eV had the right sign in 93% of pairs. The only three in oxides (Ga₂O₃ and ZnO) were all about 0.4 eV too shallow (34 to 71% of their depth). HSE06's gaps of GaN and AlN are 8% too narrow, and the other hybrids' 5 to 16% too wide. Oxides' gaps may be further off.", "relaxation_energies": "Missed. 20 were too large by 0.17 eV on average (53% of the measured mean), as an offset and not a factor, and the other hybrids' were larger still. In GaN about 0.07 eV of that comes from how the measured ones are defined. Changes within a host were good to 28%, and those over 0.1 eV had the right sign in 96% of pairs. Ten phonon energies were 37% too low, largely as they leave out the ions beyond the cell.", "light": "Missed. All 16 energies were too low, by 0.45 eV on average (17%; DD-r²SCAN's missed by 12% and HISS's by 11%) and by up to 1.3 in ZnO, though changes over 0.2 eV within a host all had the right sign. Ten widths in GaN were within 11% on average, but their order was unreliable.", "cross_sections": "Missed badly. 30 of 44 got a value. The 16 that release under three times their relaxation energy were off by a median factor of 10, and by up to 10⁵. The other 14 were off by a median factor of about 6,000, and by up to 10¹⁰ or more, nearly all too low, as were all 7 at attractive centres.", "barriers": "Missed. The cross-sections' own had a value for only 11, which missed by 0.02 eV on average, or as much as their size. Of the 16 classical barriers on the curves, 8 were under 0.1 eV, and the rest were 0.12 to 2.3 eV. So a high barrier or a small cross-section here doesn't show that the real capture is slow."}, "known_error": "A random sample, of 69 levels of 25 defects, was repeated in HSE06 in a cell about twice as large, at one k-point. In gaps over 2 eV the levels moved by 0.3% of the gap on average, the relaxation energies by 1.5% of their mean and the barriers by 5% of theirs. In narrower gaps those were 1.3%, 7% and 27%, the last mostly in a few cases. Cross-sections typically moved under twofold, but at worst by over 10⁵ (in Ge). By the later, fuller set of those repeats, about one in nine distances between the minima, and one in seven Huang–Rhys factors, moved by 10% or more. Searching 26 crossings in all coordinates changed their barriers by about 20% of their mean, and lowered 5 by over 0.1 eV. In a small cell, VASP's HSE06 repeated 172 sums of the two relaxation energies to 0.3% of their mean in the wider gaps, and to 0.5% in the narrower. In one more it ended in another electronic state, and was 55% higher. A barrier that rests on an extended curve is rough. Searching 61 defects again, with three times the random moves, found a lower state at 7 of their 183 stable charges (4%).", "definitions": "Q is the mass-weighted distance along the straight line from the higher charge's minimum (x = 0) to the lower's (x = 1). A charge's relaxation energy is its energy at the other's structure above its own minimum. Its phonon energy is from the cell's curvature along Q about that minimum, and its Huang–Rhys factor counts the phonons in its relaxation. A barrier on the curves is the least classical energy at which the two states meet, with the carrier at its band's edge. Tunnelling or a crossing off the line can make a real activation energy far lower, and a repulsive centre's field adds to it. Marcus's is (released − λ)²/4λ, for the mean relaxation energy λ, where the two are within twofold. A capture is inverted if it releases more than the final charge's relaxation energy. Light's energies are vertical ones, between the level and that band's edge. They're given where they lie in the gap and both charges keep the carrier on the defect, and don't show that it glows. A width is at half height, for a Gaussian. It takes one vibration along the line for all those in the cell, and so is narrower than they would give wherever soft and stiff ones both take part. A cross-section is for direct capture by many phonons alone, into one final structure, and is the coefficient over √(3kT/m), with the density-of-states mass. It leaves out capture through excited or hydrogen-like states, other vibrations, Auger capture and light, so a real one can be far larger. The carrier is taken to be in its band, though many oxides trap holes by themselves. A host's atom between the sites, with an empty site beside it, has sometimes just swung aside by about 1 Å, with its bonds whole. A small v is a vacancy.", "notes_with_values_in_HSE06_unless_they_name_another_method": ["Some of these results are doubtful; see the notes after them."], "band_gap_eV": {"HSE06": 3.14, "DD-r²SCAN": 3.5, "HISS": 3.68, "r²SCAN": 2.61}, "level_above_valence_band_eV": {"HSE06": 0.82, "DD-r²SCAN": 0.96, "HISS": 1.02, "r²SCAN": 0.6}, "distance_between_the_minima_u½Å": {"HSE06": 0.74, "DD-r²SCAN": 0.77, "HISS": 0.9, "r²SCAN": 0.52}, "longest_move_of_an_atom_Å": {"HSE06": 0.06, "DD-r²SCAN": 0.06, "HISS": 0.08, "r²SCAN": 0.04}, "part_of_each_relaxation_energy_from_ions_beyond_the_cell_eV": 0.09, "states": [{"charge": -1, "net_spin_μB": 1, "structure_in_HSE06": "Those two atoms are 3.06 Å apart.", "relaxation_energy_eV": {"HSE06": 0.28, "DD-r²SCAN": 0.29, "HISS": 0.4, "r²SCAN": 0.17}, "phonon_energy_meV": {"HSE06": 56, "DD-r²SCAN": 56, "HISS": 59, "r²SCAN": 53}, "Huang_Rhys_factor": {"HSE06": 4.1, "DD-r²SCAN": 4.3, "HISS": 6.0, "r²SCAN": 2.3}}, {"charge": -2, "net_spin_μB": 0, "structure_in_HSE06": "One Al lies on a 4-fold site of Si, with 4 C at 1.94 to 1.99 Å. One Al lies on a 4-fold site of Si, with 4 C at 1.94 to 1.99 Å. Those two atoms are 3.06 Å apart.", "relaxation_energy_eV": {"HSE06": 0.36, "DD-r²SCAN": 0.38, "HISS": 0.51, "r²SCAN": 0.23}, "phonon_energy_meV": {"HSE06": 65, "DD-r²SCAN": 65, "HISS": 67, "r²SCAN": 66}, "Huang_Rhys_factor": {"HSE06": 4.9, "DD-r²SCAN": 5.2, "HISS": 7.0, "r²SCAN": 2.8}}], "electron_capture": {"reaction": "Al_Si–Al_Si(-1) + e⁻ → Al_Si–Al_Si(-2)", "centre": "repulsive", "energy_released_eV": {"HSE06": 2.32, "DD-r²SCAN": 2.55, "HISS": 2.66, "r²SCAN": 2.01}, "Marcus's_barrier_eV": {"HSE06": "over 2.5", "DD-r²SCAN": "over 2.5", "HISS": "over 2.5", "r²SCAN": "over 2.5"}, "emitted_light_eV": {"HSE06": 1.96, "DD-r²SCAN": 2.16, "HISS": 2.15, "r²SCAN": 1.78}, "its_width_at_0_K_eV": {"HSE06": 0.41, "DD-r²SCAN": 0.42, "HISS": 0.47, "r²SCAN": 0.35}, "absorbed_light_that_frees_the_carrier_eV": {"HSE06": 2.59, "DD-r²SCAN": 2.83, "HISS": 3.06, "r²SCAN": 2.18}, "doubts_on_the_cross_section": "In HSE06 the capture releases over three times its relaxation energy, where one vibration gives far too little, and other routes usually take over. The coupling along the line is very weak, as it is where symmetry forbids it, so other vibrations, or a band just past the edge, may carry the capture.", "direct_multiphonon_cross_section_at_300_K_cm²": {"HSE06": "under 1e-24", "DD-r²SCAN": "under 1e-24", "HISS": "under 1e-24", "r²SCAN": "under 1e-24"}, "in_HSE06": {"coupling_eV_per_u½Å": 0.0019, "coupling_taken_at": "Al_Si–Al_Si(-2)", "Sommerfeld_factor_at_300_K": 0.014}}, "hole_capture": {"reaction": "Al_Si–Al_Si(-2) + h⁺ → Al_Si–Al_Si(-1)", "centre": "attractive", "energy_released_eV": {"HSE06": 0.82, "DD-r²SCAN": 0.96, "HISS": 1.02, "r²SCAN": 0.6}, "barrier_rests_on_an_extended_curve_in": "HSE06, DD-r²SCAN, HISS and r²SCAN", "Marcus's_barrier_eV": {"HSE06": 0.2, "DD-r²SCAN": 0.29, "HISS": 0.18, "r²SCAN": 0.2}, "emitted_light_eV": {"HSE06": 0.55, "DD-r²SCAN": 0.67, "HISS": 0.62, "r²SCAN": 0.43}, "its_width_at_0_K_eV": {"HSE06": 0.32, "DD-r²SCAN": 0.32, "HISS": 0.36, "r²SCAN": 0.27}, "absorbed_light_that_frees_the_carrier_eV": {"HSE06": 1.18, "DD-r²SCAN": 1.34, "HISS": 1.53, "r²SCAN": 0.83}, "doubts_on_the_cross_section": "A value over 2.6e-14 cm² passes what s-wave scattering allows at 300 K, so it only shows that the capture is very fast.", "direct_multiphonon_cross_section_at_300_K_cm²": {"HSE06": 2.6e-14, "DD-r²SCAN": 5e-15, "HISS": 2.6e-14, "r²SCAN": 3.7e-14}, "its_range_among_the_hybrids_in_decades": 0.7, "in_HSE06": {"coupling_eV_per_u½Å": 0.15, "coupling_taken_at": "Al_Si–Al_Si(-1)", "Sommerfeld_factor_at_300_K": 27.0, "coefficient_at_300_K_cm³_per_s": 2.3e-07, "cross_section_cm²": {"150 K": 4.3e-14, "450 K": 2.4e-14}, "its_activation_energy_near_300_K_eV": -0.01}}, "agreement_between_methods": {"the_level_lies": {"in the gap's lower half": "HSE06, DD-r²SCAN, HISS and r²SCAN"}, "the_lower_barrier_on_the_curves_is": {"the hole's": "HSE06, DD-r²SCAN, HISS and r²SCAN"}, "the_electron's_capture_is": {"inverted": "HSE06, DD-r²SCAN, HISS and r²SCAN"}, "the_hole's_capture_is": {"inverted": "HSE06, DD-r²SCAN, HISS and r²SCAN"}, "range_of_λ_among_the_hybrids_as_percent_of_its_mean": 37}, "atoms_in_HSE06": {"orbital_that_takes_the_carrier": "By Löwdin's projections at x = 0.5 and one k-point, which can make like atoms differ, it has 31% on C7 (mostly p), 12% on C6 (mostly p) and 11% on C5 (mostly p), and 7% on the half of the atoms that is furthest from the defect.", "bonds_and_near_distances_that_change_most_Å_from_-1_to_-2": ["C7–Al1 2.008 → 1.938", "C7–Al2 2.007 → 1.938", "Si2–C6 1.872 → 1.838", "Si1–C5 1.872 → 1.838", "C4–Al1 1.961 → 1.990", "C3–Al2 1.961 → 1.990"], "columns": "atom | place at x = 0, in Å from the defect's middle | move to x = 1, in Å | moments at x = 0 and 1, in μB | Bader charges likewise", "nearest_atoms": ["Al1 | -0.77 1.32 0.00 | -0.04 -0.02 -0.03 | 0.05 0.00 | 2.36 2.38", "Al2 | 0.77 -1.32 0.00 | -0.04 -0.03 -0.03 | 0.05 0.00 | 2.36 2.38", "C1 | 0.82 2.24 -0.69 | -0.01 0.00 0.00 | 0.01 0.00 | -2.91 -2.92", "C2 | 2.35 -0.41 -0.69 | 0.00 -0.01 0.00 | 0.01 0.00 | -2.91 -2.92", "C5 | -2.42 2.22 -0.70 | -0.01 0.03 0.01 | 0.10 0.00 | -2.82 -2.92", "C6 | 0.71 -3.20 -0.70 | 0.02 -0.02 0.01 | 0.10 0.00 | -2.82 -2.92", "C7 | -0.92 -0.53 -0.76 | 0.04 0.02 0.03 | 0.33 0.00 | -2.62 -2.96", "Si1 | -2.34 3.97 -0.03 | -0.01 0.00 -0.01 | 0.02 0.00 | 2.84 2.86", "Si2 | 2.27 -4.01 -0.03 | -0.01 -0.01 -0.01 | 0.02 0.00 | 2.84 2.86", "Si3 | -0.82 -0.47 -2.59 | 0.00 0.00 0.06 | 0.03 0.00 | 2.87 2.87"]}, "curves_in_HSE06": {"columns": "x | Q in u½Å | the cell's energy in eV above its own minimum, of Al_Si–Al_Si(-1) | of Al_Si–Al_Si(-2). Brackets mark a point that the curve leaves out, as one charge's electrons are changing their state there or before it, and a dash one that wasn't obtained.", "points": ["-3.50 | -2.59 | 2.591 | 4.896", "-2.56 | -1.89 | 1.396 | 3.161", "-1.68 | -1.24 | 0.603 | 1.846", "-0.84 | -0.62 | 0.148 | 0.888", "0.00 | 0.00 | 0.000 | 0.268", "0.25 | 0.18 | 0.013 | 0.152", "0.50 | 0.37 | 0.049 | 0.068", "0.75 | 0.55 | 0.109 | 0.017", "1.00 | 0.74 | 0.187 | 0.000", "1.72 | 1.27 | (0.480) | 0.143", "2.47 | 1.82 | – | 0.605", "3.22 | 2.38 | – | 1.403", "4.01 | 2.96 | – | 2.601"]}, "host_crystal": {"primitive_cell_Å": ["3.0779 0.0000 0.0000", "-1.5390 2.6655 0.0000", "0.0000 0.0000 10.0772"], "supercell_matrix": [[0, 4, 0], [2, -1, -1], [-5, -2, 0]], "nearest_image_Å": 12.3, "means_over_directions_in_r²SCAN": {"optical_permittivity": 6.64, "static_permittivity": 10.0, "mean_longitudinal_optical_phonon_meV": 121}, "masses_of_one_band_and_valley_in_HSE06": {"electron": {"density_of_states": 0.35, "harmonic_mean": 0.34}, "hole": {"density_of_states": 1.6, "harmonic_mean": 0.68}}}, "notes_on_the_results": {"notes_with_values_in_HSE06_unless_they_name_another_method": ["In the search for starts this pair at -2 lay above its separated parts at every Fermi level, so there it isn't bound, and would last only while they can't move."]}, "run_times": ["HSE06 relaxation and search for lower electronic states in our DFT code, 3 runs (160 atoms): 19 to 24 s each on one H100.", "HSE06 in our DFT code: both charges' relaxations, the points of both curves, and the searches for lower electronic states (160 atoms): 140 s on one H100.", "HSE06 relaxation of the perfect supercell, and band edges in the primitive cell, in our DFT code (160 atoms): 12 s on one H200.", "HSE06 electron–phonon couplings with the band edges in our DFT code (160 atoms): 113 s on one H100.", "DD-r²SCAN in our DFT code: both charges' relaxations, the points of both curves, and the searches for lower electronic states (160 atoms): 184 s on one H100.", "DD-r²SCAN relaxation of the perfect supercell, and band edges in the primitive cell, in our DFT code (160 atoms): 15 s on one H100.", "HISS in our DFT code: both charges' relaxations, the points of both curves, and the searches for lower electronic states (160 atoms): 287 s on one H100.", "HISS relaxation of the perfect supercell, and band edges in the primitive cell, in our DFT code (160 atoms): 33 s on one H200.", "r²SCAN in our DFT code: both charges' relaxations, the points of both curves, and the searches for lower electronic states (160 atoms): 784 s on 32 vCPUs (AMD EPYC 9755).", "r²SCAN relaxation of the perfect supercell, and band edges in the primitive cell, in our DFT code (160 atoms): 17 s on 32 vCPUs (AMD EPYC)."]}